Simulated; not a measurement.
{"property": "core-level binding energies and their shifts (XPS)", "surface": "bare MgO(100)", "species": "The face's own top atoms, with nothing added.", "structure_from": "r²SCAN+rVV10 in our DFT code relaxed it.", "series": ["Core levels of bare oxides, changing the oxide"], "slab": "The slab was cut from the bulk crystal, with 3 planes, of which the lowest is held. Its back is bare and relaxed. Here its cell has 48 Mg and 48 O in all, on 1.41 nm².", "definition": "A binding energy is the energy that takes one electron out of that atom's core shell, with the other electrons relaxed and the nuclei held, as in the main line of an X-ray photoelectron spectrum (XPS). It counts from the clean face's vacuum level, with the substrate's own lines held where they are on the clean face, as spectra are aligned in practice. A measured spectrum counts from the sample's Fermi level, and so lies several eV lower, so it's the distances between the lines here, the substrate's included, that compare with one. A shift is this line less the other, so that a positive one is a higher binding energy. Its initial-state part is the change in the depth of the shell's Kohn–Sham level without a hole, and its final-state part is the rest, which is negative where the hole is better screened. Satellites, multiplets and vibrations are left out.", "method": "Plane-wave PAW DFT in VASP 6.6.1, in r²SCAN, HSE06 and PBEsol, all on that one structure, with a cutoff of 450 eV, real-space projectors, Gaussian smearing of 0.05 eV, the Γ point, and the Coulomb kernel cut off across the vacuum. The PAW files are Mg_GW and O. Each energy is the difference of two self-consistent total energies, with and without the hole (ΔSCF). The hole is spherical and has no spin, and the rest of the core is frozen. The runs have no spin. The electron leaves the slab. Our own classical correction turns the thin slab, with a hole in every cell, into a thick solid with one hole. It treats the hole as a charge in a layered dielectric (after Komsa and Pasquarello, Phys. Rev. Lett. 110, 095505, 2013), whose permittivity is the slab's own answer to a field in r²SCAN. With a hole the bands' fillings are held, with few or no empty bands, so VASP's warnings of too few bands and of their order are expected. The energy is minimised until a step gains under 3 meV, or for at most 16 steps (twice, if those still gain over 30), in PBEsol from the ground state's orbitals, and then in each other functional from the last one's. That aims at the state which grows out of the ground state, though where the hole pulls an empty level down, electrons can drift into it. Charges are Bader's, from critic2, and count the hole's own. They're only a rough guide to a shift, since a hole makes its atom's basin swell, and the border between two atoms of one element moves easily. A bond here is a distance within about 0.4 Å of the sum of two covalent radii.", "scale": "The calculation gives only differences, so each functional is made to match one measured line of each element, which no shift depends on: O 1s at 539.9 eV in H2O gas (as given by Ozaki et al., 2016); Mg 2p3/2 at 49.5 eV from the Fermi level in magnesium (as given by the X-Ray Data Booklet), with HSE06 made to match r²SCAN on MgCp2 gas instead. ", "known_errors": "Our lab check was on OH, water and small molecules on oxides, half of them on TiO₂. r²SCAN missed 14 measured shifts between two lines of one element in one sample by 0.30 eV on average, or 11% of their mean size (HSE06 by 0.31 eV and PBEsol by 0.29 eV), and by 1.1 at most, and had the right sign in 14 of the 14 of 0.2 eV or more. It missed 4 distances between lines of unlike elements by 0.34 eV on average, or 0.16% (HSE06 by 0.26 eV and PBEsol by 0.53 eV), and by 0.5 at most. That met our own marks. The scale of Mg is set in a metallic crystal, and carries over to other materials less well. On such scales r²SCAN's binding energies of gases were off from measurements by -0.1 to +0.1 eV for Sn, -1.2 to -0.3 eV for Ti, -1.1 to -0.3 eV for Cr, +0.3 to +0.4 eV for Fe and +0.2 to +0.9 eV for Co (at most 0.3%), and no other element was tested. A distance between such a line and another element's has that error too, and shifts between like compounds should be surer. On the molecules by which we chose the PAW files, r²SCAN's shifts differed on average from those of all-electron PySCF, whose whole core relaxes, by 0.03 eV for O (2%; 8 molecules; 0.05 eV in the final-state part alone) and 0.29 eV for Mg (12%; 4 molecules; 0.07 eV in the final-state part alone). In tests on a few insulators and semiconductors, a line moved by 0.03 eV on average and 0.16 at most with the holes twice as far apart, at the same coverage (21 holes, in PBEsol); by 0.03 eV on average and 0.10 at most with a thicker slab (9 holes, in PBEsol); by 0.01 eV on average and 0.08 at most with a finer k-mesh (15 holes, in PBEsol); by 0.03 eV on average and 0.13 at most with a cutoff of 600 eV and exact projectors (9 holes, in r²SCAN). Between our thin slabs of one compound, the distance of the substrate's own lines from each other varies by up to about 0.4 eV (0.7 in SrTiO₃). A line also depends on its structure: bonds 0.02 Å shorter moved one molecule's Hf 4f by 0.22 eV.", "substrate": {"about": "Its own lines are of a hole on one atom near the clean slab's middle, which is only 2 Å under its outermost atoms, moved by their initial-state shifts to the mean of that element's atoms there.", "binding_energy_eV": {"Mg 2p3/2": {"r²SCAN": 53.14, "HSE06": 53.14, "PBEsol": 53.01}, "O 1s": {"r²SCAN": 533.87, "HSE06": 533.69, "PBEsol": 534.04}}, "electronic_permittivity_in_the_slab's_middle_in_r²SCAN": 3.2}, "lines": [{"line": "O 1s", "atom": "O1", "which_is": "O bonded to 5 Mg", "atoms_like_it_with_itself": 16, "bond_lengths_ang": {"Mg": [2.1, 2.1, 2.1, 2.1, 2.12]}, "height_over_the_clean_face's_outermost_heavy_atom_ang": 0.0, "binding_energy_eV": {"r²SCAN": 533.71, "HSE06": 533.56, "PBEsol": 533.9}, "shifts": [{"from": "the substrate's own line", "eV": {"r²SCAN": -0.16, "HSE06": -0.14, "PBEsol": -0.14}, "initial-state_part_in_r²SCAN_eV": -0.13, "final-state_part_in_r²SCAN_eV": -0.03}], "in_r²SCAN": {"bader_charge_without_and_with_the_hole_e": [-1.67, -0.93], "correction_for_the_hole's_images_already_included_eV": 1.85}}, {"line": "Mg 2p3/2", "atom": "Mg2", "which_is": "Mg bonded to 5 O", "atoms_like_it_with_itself": 16, "bond_lengths_ang": {"O": [2.08, 2.1, 2.1, 2.1, 2.1]}, "height_over_the_clean_face's_outermost_heavy_atom_ang": 0.0, "binding_energy_eV": {"r²SCAN": 53.87, "HSE06": 53.91, "PBEsol": 53.75}, "shifts": [{"from": "the substrate's own line", "eV": {"r²SCAN": 0.73, "HSE06": 0.77, "PBEsol": 0.74}, "initial-state_part_in_r²SCAN_eV": 0.47, "final-state_part_in_r²SCAN_eV": 0.26}], "in_r²SCAN": {"bader_charge_without_and_with_the_hole_e": [1.68, 2.25], "correction_for_the_hole's_images_already_included_eV": 1.83}}], "agreement_of_the_functionals": {"shifts_whose_sign_they_agree_on": 2, "shifts_whose_sign_they_disagree_on": 0, "their_mean_span": "0.03 eV, or 7% of the shifts' mean size"}, "structure": {"about": "In Å, with z along the outward normal. The atoms with lines are numbered, and the slab's nearest atoms follow.", "cell_ang": [[11.866, 0.0, 0.0], [0.0, 11.866, 0.0], [0.0, 0.0, 15.0]], "atoms": ["O1 0.00 0.00 0.00", "Mg2 -4.45 -1.48 -0.04", "O -4.45 -1.48 -2.12", "Mg 1.48 -1.48 -0.04", "Mg 1.48 1.48 -0.04", "Mg -1.48 -1.48 -0.04", "Mg -1.48 1.48 -0.04", "O -5.93 -2.97 0.00", "O -5.93 0.00 0.00", "O -2.97 -2.97 0.00", "O -2.97 0.00 0.00", "Mg 0.00 0.00 -2.12", "Mg -5.93 0.00 -2.12", "Mg -2.97 0.00 -2.12", "Mg -5.93 -2.97 -2.12", "Mg -2.97 -2.97 -2.12", "Mg -7.42 -1.48 -0.04", "Mg -4.45 -4.45 -0.04", "Mg -4.45 1.48 -0.04", "O 2.97 0.00 0.00", "O 0.00 -2.97 0.00", "O 0.00 2.97 0.00", "O 1.48 -1.48 -2.12", "O 1.48 1.48 -2.12", "O -1.48 -1.48 -2.12", "O -1.48 1.48 -2.12"]}, "run_times": ["the ground state of a slab in VASP, in PBEsol and then r²SCAN and then HSE06, with its answer to a field (96 atoms): 367 s on 16 vCPUs (AMD EPYC).", "a core hole of a slab in VASP, in PBEsol and then r²SCAN and then HSE06, 4 runs (96 atoms): 270 to 399 s each on 16 vCPUs (AMD EPYC)."]}